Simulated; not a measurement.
{"material": "amorphous SiO₂/largely crystalline HfO₂ with an oxide layer of Ti, at 10.9×10¹⁴ cations/cm²", "family": "thinner and thicker dipole layers between amorphous silica and largely crystalline hafnia", "design": {"dopant": "Ti", "codopant": null, "share": 50, "cations": 12}, "added_cations_1e14_per_cm2": {"Ti": 10.88}, "method": "Learned potentials made this structure. NEP89 quenched the two films, and PET-MAD relaxed them, and then, with every mass set to 25 u, melted the middle of the stack at 5000 K, held it at 3200 K for 4.5 ps, cooled it to 1400 K in 9 ps and then to 100 K, and relaxed it. r²SCAN at 500 eV (PAW, Γ point, dipole correction) then relaxed it for up to 12 steps, towards 0.12 eV/Å. Atoms tagged 0 stayed where the potentials put them, and those tagged 2 moved as one body. The undoped stacks' and crystalline oxides' values were calculated beforehand in the DFT code, with the same PAW files. A threshold shift is the vacuum step of a blank, which is the same stack with a layer of HfO₂, less this stack's. The blank's layer has as many cations as this one. What HSE06 adds to the blank is taken from a blank with eight. No cell was tested for whether bonds still join the silica to the hafnia.", "check_against_measurements": "At this dose the method failed its check. With La, Al and Y, mean shifts from the blank were 0.37 V off, where predicting no shift gives 0.29, though the three came out in the measured order. From the stack with no layer, which wasn't the check's zero, they were 0.20 V off. The measured values were interpolated or scaled from other doses, and the other elements and quantities are unchecked at this one. Measured with Ti alone, in other stacks: about +0.25 V for 1 nm of its oxide (Maeng et al., Applied Physics Letters 96, 082905, 2010).", "limits": "There is no silicon channel, gate metal or fixed charge, and the layer was put at the interface by hand. The potentials have no explicit long-range electrostatics. PET-MAD's energies favour large dipoles more than r²SCAN's do, so it probably exaggerates differences between layers. The slab's free faces can set its gap. The melt's height is fixed by an assumed volume for each oxide, which the added thickness mostly repeats.", "note": "This is one small glass. Its step scatters from glass to glass by 0.6 to 1.2 V, depending on the layer, so only the mean of many is a prediction. A state's shares are as the DFT code divides it among the atoms, and another division would give other shares.", "zero_of_the_shifts": "The blank only adds HfO₂ to HfO₂, which should shift nothing, yet its vacuum step lies 0.41 ± 0.05 V from that of the stack with no layer, for an unknown cause. So the zero of these shifts is unsure by about that much, and those from the blank were mostly more negative than the measured ones. This layer's mean shift is negative from the blank and positive from the stack with no layer, so the calculation doesn't show which way it moves a threshold.", "threshold_shift_of_all_cells_V": {"mean": -0.198, "standard_error": 0.073, "cells": 126, "mean_from_the_stack_with_no_layer": 0.211}, "r2SCAN": {"vacuum_step_hafnia_less_silica_eV": -1.061, "slab_gap_eV": 2.682, "highest_filled_state_shares": {"O": 0.95, "Si": 0.0, "Hf": 0.05, "Ti": 0.0}, "lowest_empty_state_shares": {"O": 0.2, "Si": 0.0, "Hf": 0.01, "Ti": 0.78}, "threshold_shift_V": -0.817, "largest_force_left_eV_per_angstrom": 0.062, "dopants": {"Ti": {"effective_coordination_number": 4.35, "oxygen_bond_angstrom": 1.871, "share_of_its_oxygens_on_Si": 0.32, "share_of_its_oxygens_on_Hf": 0.41}}, "Si_O_Si_bridges": 42, "oxygens_on_one_Si": 12, "O_O_bonds": 0}, "structure_from_the_learned_potentials": {"cell_angstrom": [10.5, 10.5, 30.0], "elements": "O O O O O O Si O O O O Si O Si O O O O O O Si Si O O O Si O O Si Si O O Si O O O Si Si O O O Si O Si O Si O O O O O Si Si Si O O Si Si O Si O Si O Si O O O Si O O O Si O O O Hf O O O Hf Hf Hf O O O Hf Hf O O O O O O O O O O O Hf O O Hf O Hf O Hf O O Hf Hf O O Hf O O Hf Hf Hf O O O O O Hf Hf Hf O O O O O O Hf O O O Hf Hf O O Hf Hf O O Ti Ti Ti Ti O O O Ti O O O O O Ti O O Ti O O O O Ti Ti Ti O O O O O O O Ti O O Ti O", "tags": "100011010110110101000100011010111101001101001011100110001101101100100010121122221211212212122221111112212112212121122112222121111212211211122212111111111111111111111111111111111111", "positions_angstrom": [[0.27, 4.838, 12.695], [0.661, 9.747, 8.047], [6.392, 0.08, 5.782], [7.056, 6.276, 7.671], [9.326, 1.348, 11.573], [6.635, 4.329, 9.551], [3.548, 4.322, 8.293], [1.158, 1.168, 12.707], [1.014, 5.761, 5.424], [1.858, 8.164, 9.425], [3.104, 8.555, 16.591], [2.032, 4.522, 5.722], [4.217, 6.846, 11.533], [6.53, 9.196, 9.793], [0.21, 8.219, 5.928], [8.623, 1.941, 9.256], [8.786, 9.761, 6.771], [3.667, 5.404, 9.461], [6.623, 9.384, 8.196], [3.448, 2.837, 8.941], [7.683, 5.137, 8.602], [4.273, 8.468, 11.636], [4.848, 4.446, 7.324], [6.923, 8.059, 5.846], [3.56, 4.6, 5.071], [0.609, 7.059, 9.275], [4.973, 4.231, 11.482], [0.083, 6.417, 7.835], [1.712, 9.826, 9.249], [8.781, 2.547, 7.796], [7.208, 7.808, 10.251], [0.419, 9.298, 20.983], [0.338, 2.515, 16.112], [7.139, 4.019, 20.69], [0.452, 0.403, 5.668], [0.74, 3.046, 10.785], [10.4, 6.648, 6.225], [6.131, 1.59, 6.349], [0.866, 5.735, 10.191], [8.884, 6.908, 12.086], [1.228, 3.154, 5.274], [1.061, 4.572, 11.312], [7.602, 1.926, 6.908], [0.953, 1.858, 6.235], [9.871, 7.941, 9.875], [5.069, 4.354, 5.717], [8.648, 5.718, 9.756], [5.002, 9.114, 10.319], [6.801, 2.266, 11.122], [2.431, 1.623, 6.844], [10.278, 2.245, 7.289], [0.424, 1.529, 11.316], [8.02, 1.339, 10.623], [3.51, 1.493, 8.036], [5.62, 2.829, 5.397], [5.017, 1.381, 7.502], [8.633, 7.129, 10.533], [6.496, 3.856, 11.107], [8.871, 6.285, 5.738], [3.884, 5.347, 11.072], [0.966, 0.241, 10.4], [7.275, 6.494, 6.08], [4.448, 6.24, 17.268], [9.24, 7.809, 13.383], [2.263, 4.556, 7.334], [8.531, 4.134, 7.664], [7.406, 10.366, 10.482], [10.399, 9.663, 6.601], [6.222, 5.468, 5.325], [3.064, 0.186, 8.846], [9.569, 1.548, 16.03], [7.186, 9.444, 6.661], [7.08, 0.193, 14.963], [4.018, 10.227, 24.917], [3.958, 1.4, 21.218], [9.437, 7.816, 20.803], [9.255, 2.581, 22.915], [7.515, 7.787, 24.871], [7.52, 10.23, 24.92], [5.766, 3.828, 24.499], [5.822, 2.624, 20.849], [7.517, 1.17, 23.394], [9.456, 6.181, 19.54], [6.348, 4.24, 18.077], [4.016, 2.534, 24.866], [0.567, 0.226, 19.508], [4.021, 6.415, 23.394], [9.268, 0.051, 23.106], [0.726, 3.058, 17.613], [4.015, 4.978, 24.925], [2.303, 9.385, 19.301], [2.261, 2.574, 22.914], [0.521, 4.974, 24.929], [9.263, 7.828, 22.914], [5.77, 0.052, 23.102], [5.691, 6.466, 19.399], [1.327, 4.326, 20.049], [7.577, 9.052, 20.494], [2.261, 2.782, 20.845], [4.113, 3.826, 20.293], [2.205, 6.822, 19.1], [5.77, 9.08, 24.492], [5.763, 2.578, 22.911], [3.829, 5.524, 19.251], [7.516, 4.979, 24.929], [7.55, 5.41, 19.428], [1.943, 9.747, 14.485], [0.511, 2.532, 24.87], [9.265, 3.829, 24.504], [4.021, 0.128, 19.49], [5.769, 5.299, 23.11], [2.382, 1.59, 19.134], [7.518, 6.418, 23.399], [3.886, 6.64, 21.152], [5.731, 1.245, 19.291], [2.271, 9.076, 24.492], [0.521, 6.412, 23.397], [7.527, 0.263, 19.487], [9.299, 0.912, 18.994], [2.277, 7.824, 22.907], [7.51, 2.536, 24.872], [4.025, 7.785, 24.865], [9.269, 5.302, 23.117], [2.241, 8.033, 20.891], [4.017, 1.166, 23.392], [0.312, 4.99, 18.485], [9.39, 9.137, 15.971], [7.334, 1.26, 21.251], [0.775, 1.434, 21.135], [0.526, 7.783, 24.864], [3.876, 0.867, 17.33], [2.269, 5.296, 23.107], [9.268, 9.081, 24.497], [0.624, 6.799, 21.349], [7.532, 6.691, 21.215], [0.519, 10.223, 24.923], [5.759, 7.984, 20.785], [1.521, 8.2, 17.692], [7.723, 9.608, 17.686], [2.266, 0.048, 23.103], [0.516, 1.164, 23.396], [2.267, 3.828, 24.5], [1.252, 10.195, 17.252], [5.77, 7.827, 22.907], [9.009, 8.07, 17.346], [8.339, 0.198, 16.266], [2.755, 2.492, 17.361], [7.577, 3.486, 17.096], [10.457, 3.849, 15.28], [8.928, 4.182, 18.183], [4.128, 9.228, 21.028], [3.819, 4.989, 15.94], [5.81, 8.168, 15.84], [9.95, 6.791, 14.455], [2.802, 9.112, 11.841], [5.3, 8.961, 18.804], [0.178, 6.705, 17.196], [6.466, 4.192, 14.06], [1.831, 1.868, 15.816], [4.534, 0.08, 15.027], [1.406, 9.835, 12.83], [2.84, 4.385, 17.769], [7.579, 4.294, 15.474], [10.055, 8.698, 18.76], [5.034, 5.197, 14.627], [5.396, 1.491, 15.695], [5.731, 7.622, 17.521], [6.21, 9.122, 14.353], [7.277, 4.46, 12.404], [5.202, 8.822, 12.91], [10.308, 8.942, 12.911], [6.987, 1.696, 16.935], [5.869, 2.507, 14.254], [7.513, 6.958, 17.668], [2.59, 4.727, 11.787], [0.53, 5.321, 14.409], [2.254, 5.436, 15.103], [4.204, 3.076, 16.179], [2.755, 10.243, 16.033], [7.793, 8.358, 13.882]]}, "structure_after_r2SCAN": {"cell_angstrom": [10.5, 10.5, 30.0], "elements": "O O O O O O Si O O O O Si O Si O O O O O O Si Si O O O Si O O Si Si O O Si O O O Si Si O O O Si O Si O Si O O O O O Si Si Si O O Si Si O Si O Si O Si O O O Si O O O Si O O O Hf O O O Hf Hf Hf O O O Hf Hf O O O O O O O O O O O Hf O O Hf O Hf O Hf O O Hf Hf O O Hf O O Hf Hf Hf O O O O O Hf Hf Hf O O O O O O Hf O O O Hf Hf O O Hf Hf O O Ti Ti Ti Ti O O O Ti O O O O O Ti O O Ti O O O O Ti Ti Ti O O O O O O O Ti O O Ti O", "tags": "100011010110110101000100011010111101001101001011100110001101101100100010121122221211212212122221111112212112212121122112222121111212211211122212111111111111111111111111111111111111", "positions_angstrom": [[0.385, 4.886, 12.748], [0.661, 9.747, 8.047], [6.392, 0.08, 5.782], [7.056, 6.276, 7.671], [9.362, 1.347, 11.596], [6.639, 4.318, 9.539], [3.548, 4.322, 8.293], [1.218, 1.193, 12.717], [1.014, 5.761, 5.424], [1.864, 8.171, 9.435], [3.399, 8.694, 16.617], [2.032, 4.522, 5.722], [4.268, 6.869, 11.556], [6.571, 9.215, 9.802], [0.21, 8.219, 5.928], [8.647, 1.971, 9.27], [8.786, 9.761, 6.771], [3.696, 5.418, 9.452], [6.623, 9.384, 8.196], [3.448, 2.837, 8.941], [7.683, 5.137, 8.602], [4.379, 8.488, 11.707], [4.848, 4.446, 7.324], [6.923, 8.059, 5.846], [3.56, 4.6, 5.071], [0.621, 7.059, 9.275], [5.024, 4.271, 11.491], [0.083, 6.417, 7.835], [1.713, 9.831, 9.247], [8.781, 2.547, 7.796], [7.25, 7.838, 10.297], [0.8, 9.407, 21.071], [0.658, 2.615, 16.197], [7.478, 4.099, 20.61], [0.452, 0.403, 5.668], [0.754, 3.062, 10.824], [10.4, 6.648, 6.225], [6.131, 1.59, 6.349], [0.872, 5.737, 10.199], [8.99, 6.942, 12.11], [1.228, 3.154, 5.274], [1.101, 4.586, 11.329], [7.602, 1.926, 6.908], [0.953, 1.858, 6.235], [9.882, 7.939, 9.864], [5.069, 4.354, 5.717], [8.635, 5.724, 9.775], [5.06, 9.144, 10.373], [6.861, 2.304, 11.174], [2.431, 1.623, 6.844], [10.278, 2.245, 7.289], [0.459, 1.528, 11.331], [8.058, 1.367, 10.641], [3.51, 1.493, 8.036], [5.62, 2.829, 5.397], [5.017, 1.381, 7.502], [8.664, 7.131, 10.56], [6.539, 3.889, 11.111], [8.871, 6.285, 5.738], [3.934, 5.377, 11.063], [0.985, 0.265, 10.39], [7.275, 6.494, 6.08], [4.721, 6.39, 17.356], [9.401, 7.825, 13.407], [2.263, 4.556, 7.334], [8.531, 4.134, 7.664], [7.434, 10.404, 10.47], [10.399, 9.663, 6.601], [6.222, 5.468, 5.325], [3.064, 0.186, 8.846], [9.877, 1.661, 16.138], [7.186, 9.444, 6.661], [7.296, 0.286, 14.973], [4.415, 10.355, 25.016], [4.341, 1.52, 21.304], [9.819, 7.914, 20.892], [9.651, 2.708, 23.014], [7.911, 7.915, 24.97], [7.917, 10.358, 25.018], [6.162, 3.956, 24.598], [6.183, 2.719, 20.943], [7.914, 1.298, 23.493], [9.847, 6.27, 19.637], [6.731, 4.476, 17.968], [4.412, 2.662, 24.965], [0.956, 0.367, 19.624], [4.417, 6.542, 23.492], [9.664, 0.178, 23.204], [1.076, 3.169, 17.683], [4.412, 5.105, 25.024], [2.694, 9.522, 19.407], [2.657, 2.702, 23.013], [0.917, 5.102, 25.028], [9.659, 7.956, 23.012], [6.166, 0.179, 23.201], [6.047, 6.569, 19.462], [1.71, 4.444, 20.114], [7.958, 9.162, 20.572], [2.645, 2.914, 20.94], [4.491, 3.943, 20.361], [2.551, 6.952, 19.199], [6.167, 9.207, 24.59], [6.16, 2.706, 23.01], [4.168, 5.646, 19.348], [7.912, 5.107, 25.028], [7.929, 5.533, 19.426], [2.116, 9.87, 14.581], [0.907, 2.66, 24.968], [9.661, 3.957, 24.602], [4.405, 0.252, 19.567], [6.166, 5.426, 23.208], [2.762, 1.731, 19.223], [7.914, 6.545, 23.498], [4.271, 6.76, 21.24], [6.125, 1.359, 19.365], [2.668, 9.204, 24.591], [0.918, 6.539, 23.496], [7.929, 0.398, 19.617], [9.691, 1.082, 19.2], [2.673, 7.951, 23.006], [7.907, 2.664, 24.971], [4.421, 7.913, 24.964], [9.665, 5.43, 23.216], [2.613, 8.162, 20.992], [4.414, 1.293, 23.49], [0.696, 5.142, 18.549], [9.654, 9.277, 15.97], [7.698, 1.383, 21.362], [1.189, 1.549, 21.251], [0.922, 7.91, 24.962], [4.215, 1.011, 17.378], [2.666, 5.424, 23.206], [9.665, 9.209, 24.596], [1.014, 6.921, 21.448], [7.907, 6.788, 21.284], [0.915, 10.351, 25.021], [6.147, 8.08, 20.873], [1.88, 8.346, 17.798], [8.107, 9.847, 17.751], [2.662, 0.176, 23.202], [0.913, 1.292, 23.495], [2.663, 3.956, 24.598], [1.584, 10.333, 17.368], [6.167, 7.955, 23.006], [9.356, 8.26, 17.409], [8.603, 0.327, 16.247], [3.076, 2.624, 17.432], [7.949, 3.672, 17.026], [10.765, 3.939, 15.357], [9.297, 4.376, 18.129], [4.545, 9.357, 21.109], [4.079, 5.142, 16.01], [6.1, 8.331, 15.933], [10.137, 6.832, 14.488], [2.914, 9.146, 11.927], [5.666, 9.07, 18.861], [0.535, 6.875, 17.271], [6.711, 4.339, 14.07], [2.139, 1.962, 15.881], [4.776, 0.22, 15.057], [1.548, 9.89, 12.93], [3.15, 4.527, 17.848], [7.94, 4.459, 15.38], [10.408, 8.836, 18.845], [5.316, 5.351, 14.721], [5.673, 1.637, 15.73], [6.046, 7.73, 17.607], [6.403, 9.211, 14.388], [7.363, 4.564, 12.341], [5.33, 8.812, 12.982], [10.476, 8.954, 12.951], [7.271, 1.894, 16.879], [6.088, 2.671, 14.28], [7.869, 7.165, 17.765], [2.642, 4.739, 11.76], [0.774, 5.399, 14.435], [2.514, 5.546, 15.141], [4.469, 3.229, 16.228], [3.046, 10.382, 16.07], [7.979, 8.418, 13.932]]}, "run_times": ["melt and quench of 2 cells with the learned potential PET-MAD, 64 runs (180 atoms): 2,387 to 5,662 s each on 4 vCPUs (AMD EPYC, Intel Xeon).", "r²SCAN relaxation, 128 runs (180 atoms): 97 to 650 s each on 16 vCPUs (AMD EPYC, Intel Xeon).", "HSE06 single point, 4 runs (180 atoms): 464 to 600 s each on 16 vCPUs (AMD EPYC)."]}